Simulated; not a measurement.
{"formula": "ZnInSn", "space_group": "P-1", "property": "electric field gradients and quadrupole couplings", "method": {"name": "r²SCAN", "program": "dft", "known_error": "In our tests on 74 crystals, 83 quadrupole couplings of various elements lay typically 10% from the measured ones, and within 25% four times in five, though small ones can be far off."}, "notes": ["The gradients are for atoms at rest. Vzz is the tensor's principal value of largest size. A coupling is the size of eQVzz/h, for the isotope's tabulated quadrupole moment Q (Stone, IAEA, INDC(NDS)-0833, 2021).", "Spin–orbit coupling is left out, which can move the gradients at and beside In and Sn. In our tests it moved some heavy elements' by next to nothing, and Bi's in Bi₂Se₃ by over half.", "The remaining notes are on the crystal's structure and ground state.", "The crystal's structure is within 0.1 Å of space group C2/m.", "r²SCAN puts grey tin, the reference for Sn, about 0.1 eV per atom too far below white tin, the metal (against the real difference in Mehl et al., arXiv:2010.07168). So a metal's formation energy can be about 0.1 eV too high for each Sn atom, as our fit to measured intermetallics also finds, with a wide scatter. That changes its energy above the hull only where elemental Sn is a competing phase."], "caution": "Some of these results are doubtful; see the notes after them.", "values": {"sites": {"Zn": {"Vzz_1e21_V_per_m2": 1.66, "asymmetry": 0.76, "isotope": "67Zn", "quadrupole_coupling_size_MHz": 4.89, "highest_NQR_line_MHz": 1.35}, "In": {"Vzz_1e21_V_per_m2": -5.6, "asymmetry": 0.26, "Vzz_axis": "towards a neighbouring Zn", "isotope": "115In", "quadrupole_coupling_size_MHz": 105, "highest_NQR_line_MHz": 17.3}, "Sn": {"Vzz_1e21_V_per_m2": -1.81, "asymmetry": 0.38}}}, "structure": {"cell": {"a": 4.168, "b": 5.587, "c": 6.587, "alpha": 73.06, "beta": 71.44, "gamma": 89.75}, "sites": [["Zn", "2i", 0.2237, 0.3526, 0.0551], ["In", "2i", 0.4445, 0.7177, 0.6088], ["Sn", "2i", 0.147, 0.8242, 0.2026]], "relaxed_in": "r²SCAN", "starting_structure": "a calculated one from the Alexandria database"}, "ground_state": {"method": "r²SCAN", "program": "dft", "energy_above_hull_meV_per_atom": 108, "magnetic_order": "none"}, "notes_on_the_results": {"notes": ["By Löwdin's projections, In's p orbital along the axis of Vzz holds 0.81 electrons, and the two across it 0.65 each on average. These counts move charge from anions to cations, so they compare only between sites with like neighbours, and to about 0.03 electron. In our tests an imbalance of under 0.2 electron followed the gradient poorly.", "At Zn and Sn, a coarser mesh of k-points may change the gradient by up to a quarter, or by 0.04 × 10²¹ V/m² where it is small."]}, "run_times": {"this_property": ["r²SCAN single point with electric field gradients, 2 runs (6 atoms): 23 s (1,404 k-points) and 43 s (3,036 k-points) on 16 vCPUs (AMD EPYC).", "r²SCAN single point (6 atoms, 672 k-points): 17 s on 16 vCPUs (AMD EPYC).", "Together these used 22 vCPU-minutes."]}}